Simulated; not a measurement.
{"formula": "Bi3InMo2O12", "space_group": "C2/c", "property": "point defect", "of": {"defect": "Sn on Bi's site", "site": ["Bi", "4e", 0, 0.1601, 0.25]}, "method": {"name": "r²SCAN supercell at one k-point, searched from several starting structures in PBEsol, corrected for its size, and set against HSE06's band edges", "program": "VASP 6.6.1, with our DFT code for the band edges and the permittivity, and pydefect 0.10.1 for the correction"}, "notes": ["The remaining notes are on the crystal's structure and ground state.", "With spin–orbit coupling a gap in r²SCAN is usually too narrow, so it needn't be nearer the real one than the gap without."], "caution": "Some of these results are doubtful; see the notes after them.", "values": {"host_band_gap_eV": 3.96, "stable_charges": [1, 0, -1], "transition_levels": [{"charges": "+1/0", "above_valence_band_eV": 1.88, "below_conduction_band_eV": 2.08}, {"charges": "0/-1", "above_valence_band_eV": 1.94, "below_conduction_band_eV": 2.02}], "formation_energy_with_fermi_level_at_valence_band_top_eV": {"+1": -0.2, "0": 1.67, "-1": 3.61}, "formation_energy_with_fermi_level_in_mid_gap_eV": 1.63, "growth_for_these_energies": {"favours_the_defect": "most", "chemical_potentials_from_elements_at_0_K_eV": {"Sn": -1.27, "Bi": -0.47}, "in_equilibrium_with": ["solid In₂O₃ from the Materials Project", "solid In₂Mo₃O₁₂ from the Materials Project", "solid MoO₂ from the Materials Project", "solid SnO₂ from the Materials Project"]}, "unpaired_electrons": {"+1": 0, "0": 1, "-1": 0}, "capture_of_a_carrier": {"charge_before": 0, "captures": "electron", "zero_phonon_line_eV": 2.02, "relaxation_energy_eV": 0.8, "mean_phonon_energy_meV": 57, "huang_rhys_factor": 14.2, "classical_barrier_to_nonradiative_capture_eV": 0.46, "emission_peak_if_radiative_eV": 1.21, "emission_width_at_300_K_eV": 0.56}}, "structure": {"cell": {"a": 17.058, "b": 11.62, "c": 5.37, "beta": 104.87}, "sites": [["Bi", "4e", 0, 0.1601, 0.25], ["Bi", "8f", 0.1563, 0.3822, 0.4352], ["In", "4e", 0, 0.5937, 0.25], ["Mo", "8f", 0.1683, 0.1276, 0.9274], ["O", "8f", 0.0516, 0.2921, 0.5255], ["O", "8f", 0.0854, 0.477, 0.0869], ["O", "8f", 0.0957, 0.0428, 0.7197], ["O", "8f", 0.1159, 0.2146, 0.118], ["O", "8f", 0.2163, 0.2126, 0.7381], ["O", "8f", 0.2466, 0.045, 0.1326]], "relaxed_in": "r²SCAN", "starting_structure": "a guess, made by putting other elements into another crystal's structure, and relaxing or resizing it with learned potentials"}, "ground_state": {"method": "r²SCAN", "program": "our DFT code", "energy_above_hull_meV_per_atom": 0, "magnetic_order": "none"}, "notes_on_the_results": {"notes": ["Charges from +1 to −1 were calculated, in a supercell of 72 atoms whose images lie 10.6 Å apart. There, at one mean-value k-point, away from Γ, VASP relaxed ten defect structures with PBEsol, and then, with r²SCAN, the best at each charge that the defect held. A relaxation stops, often at its first step in the second functional, once it is predicted to gain under 4 meV more in the first or 8 meV in the second, and that gain is counted. One that runs out of steps may have up to 50 meV left. The size correction (after Kumagai and Oba) uses a static permittivity of 21 to 27 by axis. Of two sites it is on the one that is lowest at a charge of −1, by 0.20 eV in PBEsol. Its other charges were started only there, and on another site its levels may differ.", "Aligned by the mean electrostatic potential, HSE06's valence-band top lies 0.49 eV below r²SCAN's, and its conduction-band bottom 0.29 eV above r²SCAN's, whose gap is 3.18 eV with the supercell's settings. These values leave out spin–orbit coupling, which narrows the ground state's gap by 0.15 eV. Unless it is said below, a deep level stays put while those edges move, so its depth changes by that edge's shift.", "At a charge of −1, it has 4 O at 2.15 to 2.41 Å, where Bi had 4 O at 2.16 to 2.35 Å. At a charge of 0, with one unpaired electron and 48% of the atoms' spin on one Sn, it has 4 O at 2.04 to 2.23 Å, where Bi had 4 O at 2.16 to 2.35 Å. At a charge of +1, it has 7 O at 2.06 to 2.43 Å, where Bi had 4 O at 2.16 to 2.35 Å, and lies 0.3 Å off the site, and 2 O atoms have moved 0.7 Å towards the defect's site.", "At a charge of 0 the defect can capture an electron from the conduction-band bottom, which frees 2.02 eV. The atoms then move, by 3.0 amu^½ Å in mass-weighted distance, and give 0.80 eV to phonons, so the emission peaks at 1.21 eV. Of that relaxation, 0.28 eV is the correction for the cell's size, mostly for the ions' polarisation beyond it. The motion and its forces are only those within the cell. By the forces that set off that motion, the phonons' mean energy is 57 meV, and so the Huang–Rhys factor is 14. That makes the band 0.50 eV wide at half its height in the cold, and 0.56 eV at 300 K. The two states' parabolas cross 0.46 eV up, which is the classical barrier to capture without light. Any error in HSE06's gap passes into these energies. Stiff modes rule the phonons' mean energy, so the Huang–Rhys factor is a lower bound. The electron is taken from its band's edge, though by this method it first traps itself in this crystal, by 0.58 eV, which would lower the zero-phonon line by as much. In our tests in GaN, this method's emission peaks were 0.15 to 0.9 eV too low.", "O₂ is taken as no richer than at 1000 K and 1 bar, and all else is at 0 K. With the Fermi level less than 0.20 eV above the valence-band top, or less than 0.35 eV below the conduction-band bottom, its energy is below zero, so it would form until it had pushed the Fermi level back.", "The charge 0 is stable by only 0.03 eV, which is within this method's error, so it may not be stable at all. Only the nearest neighbours are listed, so longer bonds may be left out. In such a compound of Bi and Mo, HSE06's gap may be too wide as well as too narrow, and the levels' depths err with it. The edges' error also passes into the formation energies of charged states, and of those with a shallow or localised carrier.", "The remaining notes are on the crystal's structure and ground state.", "The ground state's band edges weren't searched for again with spin–orbit coupling, so its gap with that may be too wide.", "Without spin–orbit coupling, a wide gap in r²SCAN of an oxide of Bi is typically within about 10% of the measured edge of absorption."], "on_the_method": {"known_error": "Twenty donors' levels were 0.15 eV from measured ones on average, but the seven deeper than 0.1 eV were 0.4 off and the worst 1.4; formation energies were 0.5 eV off for Schottky and Frenkel pairs, nearly all in halides, and a like calculation of neutral oxygen vacancies was 0.8 eV off."}}, "run_times": {"this_property": ["Our DFT code, r²SCAN single point (36 atoms, 24 k-points): 15 s on 4 vCPUs (AMD EPYC).", "Our DFT code, r²SCAN single point (36 atoms, 105 k-points): 13 s on 16 vCPUs (AMD EPYC).", "Our DFT code, HSE06 single point with band energies (36 atoms, 12 k-points, bands at 4 k-points): 4.5 min on 16 vCPUs (Intel Xeon).", "Our DFT code, r²SCAN single point with band energies (36 atoms, 45 k-points, bands at 4 k-points): 21 s on 16 vCPUs (Intel Xeon).", "Our DFT code, r²SCAN DFPT Γ-point phonons, permittivity and Born charges with their ground state (36 atoms, 24 k-points, further k-points of its own for the field's response): 4.0 min on 16 vCPUs (Intel Xeon).", "pydefect, finite-size charge corrections, 11 runs: 2 s each on 4 vCPUs, summing to 22 s.", "Its runs, timed or not, include those on the perfect crystal, and any on an element, but not those behind its hull of competing phases."]}}